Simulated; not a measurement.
{"formula": "TaGa2", "space_group": "Cmcm", "property": "electric field gradients and quadrupole couplings", "method": {"name": "r²SCAN", "program": "dft", "known_error": "In our tests on 74 crystals, 83 quadrupole couplings of various elements lay typically 10% from the measured ones, and within 25% four times in five, though small ones can be far off."}, "notes": ["The gradients are for atoms at rest. Vzz is the tensor's principal value of largest size. A coupling is the size of eQVzz/h, for the isotope's tabulated quadrupole moment Q (Stone, IAEA, INDC(NDS)-0833, 2021). A site's number counts its element's sites in the structure's order.", "Spin–orbit coupling is left out, which can move the gradients at and beside Ta. In our tests it moved some heavy elements' by next to nothing, and Bi's in Bi₂Se₃ by over half."], "caution": "Some of these results are doubtful; see the notes after them.", "values": {"sites": {"Ta": {"Vzz_1e21_V_per_m2": -12.7, "asymmetry": 0.81, "isotope": "181Ta", "quadrupole_coupling_size_MHz": 975, "highest_NQR_line_MHz": 194}, "Ga1": {"Vzz_1e21_V_per_m2": 8.59, "asymmetry": 0.41, "Vzz_axis": "along b", "isotope": "69Ga", "quadrupole_coupling_size_MHz": 35.5, "highest_NQR_line_MHz": 18.2}, "Ga2": {"Vzz_1e21_V_per_m2": -2.51, "asymmetry": 0.34, "Vzz_axis": "along b", "isotope": "69Ga", "quadrupole_coupling_size_MHz": 10.4, "highest_NQR_line_MHz": 5.29}}}, "structure": {"cell": {"a": 3.802, "b": 13.592, "c": 3.718}, "sites": [["Ta", "4c", 0, 0.0908, 0.25], ["Ga", "4c", 0, 0.4315, 0.25], ["Ga", "4c", 0, 0.7522, 0.25]], "relaxed_in": "r²SCAN", "starting_structure": "a calculated one from the Alexandria database"}, "ground_state": {"method": "r²SCAN", "program": "dft", "energy_above_hull_meV_per_atom": 23, "magnetic_order": "none"}, "notes_on_the_results": {"notes": ["By Löwdin's projections, Ga1's p orbital along the axis of Vzz holds 0.65 electrons, and the two across it 0.81 each on average; Ga2's p orbital along the axis of Vzz holds 0.78 electrons, and the two across it 0.69 each on average. These counts move charge from anions to cations, so they compare only between sites with like neighbours, and to about 0.03 electron. In our tests an imbalance of under 0.2 electron followed the gradient poorly.", "At Ta, a coarser mesh of k-points may change the gradient by up to a quarter, or by 0.04 × 10²¹ V/m² where it is small.", "Where the asymmetry is near 1, Vzz's sign and axis say little."]}, "run_times": {"this_property": ["r²SCAN single point with electric field gradients (6 atoms, 3,960 k-points): 17 s on 16 vCPUs (AMD EPYC).", "r²SCAN single point with electric field gradients (6 atoms, 1,944 k-points): 31 s on 4 vCPUs (AMD EPYC).", "r²SCAN single point (6 atoms, 896 k-points): 22 s on 4 vCPUs (AMD EPYC).", "Together these used 8.1 vCPU-minutes."]}}